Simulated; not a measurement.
{"formula": "InP", "space_group": "F-43m", "property": "point defect", "of": {"defect": "Se on P's site"}, "method": {"name": "DD-RSH-CAM supercell at one k-point, with the atoms relaxed from where r²SCAN+rVV10 left them after a search in PBEsol, and corrected for its size, with r²SCAN+rVV10's changes of energy in a larger supercell of 128 atoms", "program": "VASP 6.6.1, with our DFT code for the band gap and the permittivities, and pydefect 0.10.1 for the correction", "known_error": "Seventeen donors' levels were 0.19 eV from measured ones on average, but the six deeper than 0.1 eV were 0.4 off and the worst 1.7; those tests had no larger supercell and no relaxation in the hybrid. This method failed a later check on impurities of many sorts, though it would have passed without the cases in Ge. It missed 6 of 24 measured levels, and we allowed at most a fifth. With each missed one put at a band edge, it was off by 19% of the gap on average, and a guess of mid-gap by 28%. That leaves out 82 more, which it hadn't settled or hadn't been run for. Of the 17 in hosts other than Ge it missed 3, and was off by 14%, against that guess's 25%."}, "notes": ["Charges from +1 to −3 were calculated, in a supercell of 54 atoms whose images lie 12.5 Å apart. There, at one mean-value k-point, away from Γ, VASP relaxed 18 defect structures with PBEsol, and then, with r²SCAN+rVV10, the best at each charge that the defect held. A relaxation stops, often at its first step in the second functional, once it is predicted to gain under 4 meV more in the first or 8 meV in the second, and that gain is counted. One that runs out of steps may have up to 50 meV left. The size correction (after Kumagai and Oba) uses a static permittivity of 12.5.", "A DX centre isn't ruled out, since the search has missed that deep state of charge −1 in other such donors. Only the nearest neighbours are listed, so longer bonds may be left out.", "A shallow level's depth isn't the hybrid's own, since the model takes its mass and permittivity from the study in r²SCAN."], "caution": "The crystal's structure or ground state is in some doubt; see the notes after the results.", "values": {"host_band_gap_eV": 1.46, "stable_charges": [1, 0], "further_charges_may_be_stable": true, "transition_levels": [{"charges": "+1/0", "above_valence_band_eV": 1.46, "below_conduction_band_eV": 0.0, "kind": "shallow donor"}]}, "measured": ["Measured on InP (F-43m): defect level below the conduction band 7 meV, or 0.007 eV (for Se, donor).", "Measured on InP (F-43m): defect level below the conduction band 7 meV (for Se, donor)."], "structure": {"cell": {"a": 5.886}, "sites": [["In", "4a", 0, 0, 0], ["P", "4c", 0.25, 0.25, 0.25]], "relaxed_in": "r²SCAN+rVV10", "starting_structure": "a measured one from the Crystallography Open Database"}, "ground_state": {"method": "r²SCAN+rVV10", "program": "our DFT code", "energy_above_hull_meV_per_atom": 0, "magnetic_order": "none"}, "notes_on_the_results": {"notes": ["VASP then relaxed the perfect cell and five of the defect's structures in DD-RSH-CAM, on the same lattice but without dispersion forces. The perfect cell's atoms hardly moved. The valence-band top is the perfect cell's highest level, moved by r²SCAN's step from its k-point to the true top, and the gap of 1.5 eV is DD-RSH-CAM's by our DFT code. DD-RSH-CAM's share of exact exchange falls from 100% at short range to 10% at long range, which is the inverse of the crystal's electronic permittivity, and is half way between at 0.4 Å.", "With r²SCAN+rVV10, VASP also relaxed the states that are stable or nearly so in a larger supercell, of 128 atoms whose images lie 16.6 Å apart, and corrected them likewise. That changed their energies by −0.01 eV at +1. DD-RSH-CAM wasn't run in that cell, and its energies at those charges are given the same changes.", "As the Fermi level rises through the gap, the defect's charge goes from +1 to 0. (+1/0) is shallow: no deeper state of its electron was found, and a hydrogen-like model with a calculated band mass of 0.097 free-electron masses binds it by under 0.01 eV. No negative state was found to be stable in the gap.", "Counting from the valence-band top, the study from r²SCAN+rVV10's energies, in HSE06's gap of 1.4 eV, has (+1/0) shallow, under 0.01 eV from the conduction-band bottom by a hydrogen-like model.", "At a charge of +1, it has 4 In at 2.70 Å, where P had 4 In at 2.55 Å.", "The defect's own relaxation in DD-RSH-CAM gained 0.00 eV at +1, 0.00 eV at 0, 0.02 eV at −1, 0.02 eV at −2 and 0.01 eV at −3.", "The remaining notes are on the crystal's structure and ground state.", "At its size, the gap in r²SCAN+rVV10 is typically 20 to 40% too narrow, by our tests, and can be under half the real one."]}, "run_times": {"this_property": ["Our DFT code, r²SCAN DFPT permittivity and Born charges with their ground state (2 atoms, 432 k-points, 2,000-point k-mesh for the density and further k-points of its own for the field's response): 9 s on 4 vCPUs (Intel Xeon).", "Our DFT code, RPA@r²SCAN dielectric matrix at one q-point with its ground state (2 atoms, 2×2×2 k-mesh, 458 empty bands, 150 eV screening cutoff): 2 s on 4 vCPUs (AMD EPYC).", "Our DFT code, DD-RSH-CAM single point (2 atoms, 7×7×7 k-mesh): 8 s on 16 vCPUs (AMD EPYC).", "Our DFT code, DD-RSH-CAM's screened stand-in single point with band energies (2 atoms, 7×7×7 k-mesh, bands at 2 k-points): 17 s on 16 vCPUs (AMD EPYC).", "Our DFT code, r²SCAN single point, 2 runs (2 atoms): 2 s (6×6×6 k-mesh) and 3 s (9×9×9 k-mesh) on 4 vCPUs (Intel Xeon).", "Our DFT code, r²SCAN single point with band energies, 3 runs (2 atoms): from 4 s (7×7×7 k-mesh, bands at 4 k-points) to 7 s (6×6×6 k-mesh, bands at 45 k-points) on 4 vCPUs, summing to 17 s.", "Our DFT code, HSE06 single point with band energies (2 atoms, 7×7×7 k-mesh, bands at 2 k-points): 11 s on 16 vCPUs (AMD EPYC).", "Our DFT code, r²SCAN DFPT Γ-point phonons, permittivity and Born charges with their ground state (2 atoms, 432 k-points, 2,000-point k-mesh for the density and further k-points of its own for the field's response): 14 s on 4 vCPUs (AMD EPYC).", "pydefect, finite-size charge corrections, 25 runs: 2 to 3 s each on 4 vCPUs (Intel Xeon), summing to 52 s.", "Its runs, timed or not, include those on the perfect crystal, and the semilocal search for the defect's structures."]}}